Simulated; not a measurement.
{"formula": "Cu3SbSe3", "space_group": "Pnma", "property": "self-trapping of a carrier as a small polaron", "of": {"carrier": "hole"}, "method": {"name": "r²SCAN supercell at one k-point, searched from several distortions in PBEsol, with the carrier's self-interaction avoided by taking its energy from an orbital of the distorted, neutral cell and its forces from a run with a twentieth of it", "program": "VASP 6.6.1, with our DFT code for the permittivities", "known_error": "In 34 cases in oxides and halides, of which only three were free holes, it agreed with measurement on whether a carrier traps itself."}, "notes": ["A starting distortion around a single atom was calculated for Cu, Se and Sb.", "Only a few of the crystal's bonds and sites were distorted, so a trap elsewhere isn't ruled out.", "The values leave out spin–orbit coupling.", "The remaining notes are on the crystal's structure and ground state.", "r²SCAN puts Cu's and Ag's filled d levels too high, so such a compound's gap is typically 0.6 to 1.1 eV too narrow, and can close."], "structure": {"cell": {"a": 8.017, "b": 10.604, "c": 6.829}, "sites": [["Cu", "4c", 0.209, 0.25, 0.0532], ["Cu", "8d", 0.1034, 0.0508, 0.2269], ["Sb", "4c", 0.2472, 0.25, 0.6165], ["Se", "4c", 0.0089, 0.25, 0.3555], ["Se", "8d", 0.1576, 0.0598, 0.8449]], "relaxed_in": "r²SCAN", "starting_structure": "a measured one from the Crystallography Open Database"}, "values": {"trapping_energy_eV": 0.0}, "ground_state": {"method": "r²SCAN", "program": "our DFT code", "energy_above_hull_meV_per_atom": 31, "magnetic_order": "none"}, "notes_on_the_results": {"notes": ["The supercell has 56 atoms, and its images lie 10.5 Å apart. In that cell, at one mean-value k-point, away from Γ, VASP relaxed eight starting distortions with PBEsol, in which none bound the hole, and then the likeliest of them with r²SCAN. In r²SCAN, at that k-point, the undistorted cell's highest filled orbital is 67% on Cu and 29% on Se, counting only what lies within spheres about the atoms.", "No self-trapped hole was found. From the likeliest starting structure it spread too far to count as localised in both functionals, even when the forces that it exerts on the atoms were artificially increased. So the trapping energy is given as 0. A large polaron, wider than the cell, isn't ruled out."]}, "run_times": {"this_property": ["Our DFT code, r²SCAN DFPT Γ-point phonons, permittivity and Born charges with their ground state (28 atoms, 54 k-points, further k-points of its own for the field's response): 7.7 min on 16 vCPUs (AMD EPYC)."]}}